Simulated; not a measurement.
{"formula": "NiV3O8", "space_group": "C2", "property": "infrared spectrum", "method": {"name": "r²SCAN+U (U = 2.4 eV on Ni and 1 eV on V), from the harmonic vibrations at Γ and the Born charges, with those charges from Berry phases, and with the electronic permittivity in HSE06", "program": "dft", "known_error": "In our tests of r²SCAN on 200 measured infrared and Raman lines of 41 crystals, half of the frequencies were within 1.6% and nine in ten within 7%, soft ones worst, but no intensity was compared with a measurement; none of those tests was on a magnet."}, "notes": ["In our tests HSE06's electronic permittivity was 5% below the measured one in MnO, and 7 to 25% below PBEsol+U's in four oxides.", "By symmetry, the optical modes are 16A + 17B, seen in both Raman and infrared spectra.", "Only a few kinds of bond are examined in naming a mode's motion, so it may also stretch others.", "The lines are at their harmonic, transverse frequencies. Stability away from Γ wasn't calculated. Intensities are areas, averaged over directions and for a mole of the formula as it's written. A relative one has the largest as 100. Brackets give the direction of the field that is absorbed. Only the main shares of the kinetic energy are given.", "The remaining notes are on the crystal's structure and ground state.", "In our tests on oxides, the gap in r²SCAN with a U missed measured ones by 0.5 eV on average, and was about as often too wide as too narrow.", "r²SCAN+U can choose the wrong magnetic order, or give one to a crystal that really has none."], "caution": "Some of these results are doubtful; see the notes after them.", "structure": {"cell": {"a": 8.132, "b": 7.558, "c": 7.542, "beta": 92.91}, "sites": [["Ni", "2a", 0, 0, 0], ["V", "2b", 0, 0.6321, 0.5], ["V", "4c", 0.1935, 0.327, 0.2481], ["O", "4c", 0.0666, 0.4998, 0.3257], ["O", "4c", 0.0772, 0.1556, 0.1871], ["O", "4c", 0.1679, 0.7672, 0.5732], ["O", "4c", 0.1999, 0.9001, 0.9188]], "relaxed_in": "r²SCAN+U (U = 2.4 eV on Ni and 1 eV on V)", "starting_structure": "a calculated one from the Alexandria database"}, "values": {"infrared_active_lines": 33, "strongest_line_cm-1": 764, "its_intensity_km_per_mol": 4439, "total_intensity_km_per_mol": 16674, "highest_polar_longitudinal_frequency_cm-1": 1014, "lines": [{"frequency_cm-1": 39, "symmetry": "B (⊥ b)", "relative_intensity": 0, "raman_active": true, "kinetic_energy": "O 82%, V 16%"}, {"frequency_cm-1": 50, "symmetry": "B (⊥ b)", "relative_intensity": 0, "raman_active": true, "kinetic_energy": "O 70%, V 19%"}, {"frequency_cm-1": 70, "symmetry": "A (∥ b)", "relative_intensity": 0, "raman_active": true, "kinetic_energy": "O 76%, V 24%"}, {"frequency_cm-1": 82, "symmetry": "B (⊥ b)", "relative_intensity": 0, "raman_active": true, "kinetic_energy": "O 75%"}, {"frequency_cm-1": 129, "symmetry": "A (∥ b)", "relative_intensity": 0, "raman_active": true, "kinetic_energy": "V 44%, O 41%, Ni 15%"}, {"frequency_cm-1": 152, "symmetry": "A (∥ b)", "relative_intensity": 0, "raman_active": true, "kinetic_energy": "O 74%, Ni 19%"}, {"frequency_cm-1": 155, "symmetry": "B (⊥ b)", "relative_intensity": 2, "raman_active": true, "kinetic_energy": "O 63%, V 21%, Ni 16%"}, {"frequency_cm-1": 188, "symmetry": "A (∥ b)", "relative_intensity": 0, "raman_active": true, "kinetic_energy": "O 88%"}, {"frequency_cm-1": 212, "symmetry": "B (⊥ b)", "relative_intensity": 0, "raman_active": true, "kinetic_energy": "O 47%, Ni 33%, V 20%"}, {"frequency_cm-1": 215, "symmetry": "A (∥ b)", "relative_intensity": 1, "raman_active": true, "kinetic_energy": "O 62%, Ni 27%"}, {"frequency_cm-1": 249, "symmetry": "B (⊥ b)", "relative_intensity": 1, "raman_active": true, "kinetic_energy": "O 70%, V 16%"}, {"frequency_cm-1": 259, "symmetry": "B (⊥ b)", "relative_intensity": 0, "raman_active": true, "kinetic_energy": "O 84%"}, {"frequency_cm-1": 259, "symmetry": "A (∥ b)", "relative_intensity": 0, "raman_active": true, "kinetic_energy": "O 88%"}, {"frequency_cm-1": 286, "symmetry": "A (∥ b)", "relative_intensity": 4, "raman_active": true, "kinetic_energy": "O 79%, V 19%"}, {"frequency_cm-1": 298, "symmetry": "B (⊥ b)", "relative_intensity": 4, "raman_active": true, "kinetic_energy": "O 58%, Ni 33%"}, {"frequency_cm-1": 303, "symmetry": "A (∥ b)", "relative_intensity": 0, "raman_active": true, "kinetic_energy": "O 85%"}, {"frequency_cm-1": 327, "symmetry": "B (⊥ b)", "relative_intensity": 2, "raman_active": true, "kinetic_energy": "O 66%, V 32%"}, {"frequency_cm-1": 328, "symmetry": "A (∥ b)", "relative_intensity": 0, "raman_active": true, "kinetic_energy": "O 89%"}, {"frequency_cm-1": 362, "symmetry": "B (⊥ b)", "relative_intensity": 4, "raman_active": true, "kinetic_energy": "O 70%, Ni 16%"}, {"frequency_cm-1": 400, "symmetry": "A (∥ b)", "relative_intensity": 0, "raman_active": true, "kinetic_energy": "O 64%, V 26%"}, {"frequency_cm-1": 413, "symmetry": "B (⊥ b)", "relative_intensity": 1, "raman_active": true, "kinetic_energy": "O 59%, Ni 21%, V 20%"}, {"frequency_cm-1": 434, "symmetry": "A (∥ b)", "relative_intensity": 0, "raman_active": true, "kinetic_energy": "O 60%, V 38%"}, {"frequency_cm-1": 485, "symmetry": "B (⊥ b)", "relative_intensity": 3, "raman_active": true, "kinetic_energy": "V 60%, O 38%"}, {"frequency_cm-1": 547, "symmetry": "A (∥ b)", "relative_intensity": 2, "raman_active": true, "kinetic_energy": "V 74%, O 26%"}, {"frequency_cm-1": 551, "symmetry": "B (⊥ b)", "relative_intensity": 6, "raman_active": true, "kinetic_energy": "V 75%, O 25%"}, {"frequency_cm-1": 688, "symmetry": "A (∥ b)", "relative_intensity": 88, "raman_active": true, "kinetic_energy": "O 82%, V 18%", "motion": "stretches V–O"}, {"frequency_cm-1": 731, "symmetry": "B (⊥ b)", "relative_intensity": 83, "raman_active": true, "kinetic_energy": "O 80%, V 20%", "motion": "stretches V–O"}, {"frequency_cm-1": 764, "symmetry": "B (⊥ b)", "relative_intensity": 100, "raman_active": true, "kinetic_energy": "O 78%, V 22%", "motion": "stretches V–O"}, {"frequency_cm-1": 886, "symmetry": "A (∥ b)", "relative_intensity": 0, "raman_active": true, "kinetic_energy": "O 96%", "motion": "stretches V–O"}, {"frequency_cm-1": 901, "symmetry": "A (∥ b)", "relative_intensity": 28, "raman_active": true, "kinetic_energy": "O 69%, V 31%", "motion": "stretches V–O"}, {"frequency_cm-1": 908, "symmetry": "B (⊥ b)", "relative_intensity": 34, "raman_active": true, "kinetic_energy": "O 70%, V 30%", "motion": "stretches V–O"}, {"frequency_cm-1": 955, "symmetry": "B (⊥ b)", "relative_intensity": 6, "raman_active": true, "kinetic_energy": "O 89%", "motion": "stretches V–O"}, {"frequency_cm-1": 985, "symmetry": "A (∥ b)", "relative_intensity": 2, "raman_active": true, "kinetic_energy": "O 83%, V 16%", "motion": "stretches V–O"}]}, "ground_state": {"method": "r²SCAN+U", "program": "dft", "energy_above_hull_meV_per_atom": 117, "magnetic_order": "antiferromagnetic"}, "notes_on_the_results": {"notes": ["The second strongest line, at 688 cm⁻¹, is 88% as strong as the strongest, so a small error could make them change places.", "The Born charges, as means over directions and each element's atoms, are 2.57 for Ni, 4.60 for V and −2.05 for O. A line's dipole needn't follow from the mean Born charges, since their principal values run from 2.15 to 3.31 for Ni, from 3.78 to 5.46 for V and from −6.07 to −0.47 for O.", "The remaining notes are on the crystal's structure and ground state.", "Another structure of this formula, one from the Materials Project in space group Cm, lies 57 meV per atom below the crystal.", "In rougher runs, whose k-points may differ, another magnetic order lies only 2.9 meV per magnetic atom above the one that is given, and has a gap in r²SCAN+U that is about 0.4 eV narrower."]}, "run_times": {"this_property": ["r²SCAN+U finite-difference Γ-point phonons with their ground state (24 atoms, 48 k-points, spin-polarised): 20 min on 16 vCPUs (AMD EPYC).", "r²SCAN+U single point with Berry-phase polarisation, 37 runs (24 atoms, 5×5×5 k-mesh, spin-polarised): 24 s to 3.9 min each on 16 vCPUs, summing to 63 min.", "HSE06 single point (24 atoms, 3×3×3 k-mesh, spin-polarised): 24 min on 16 vCPUs (AMD EPYC).", "HSE06 DFPT permittivity and Born charges with their ground state (24 atoms, 3×3×3 k-mesh, further k-points of its own for the field's response, spin-polarised): 8.7 min on 32 vCPUs (AMD EPYC).", "Together these used 33 vCPU-hours."]}}